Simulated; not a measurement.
{"formula": "YBi15O24", "space_group": "Pm", "property": "Bader charges", "method": {"name": "r²SCAN, with Bader's analysis of the density", "program": "our DFT code", "known_error": "In our tests on over 100 crystals, our DFT code's and VASP's mean charges of an element differed by 0.01 e in the median, and by about 0.3 e at most, in perchlorates, where our DFT code's match a calculation with all the electrons."}, "notes": ["Sites are numbered by element in the order of the structure's list, and are given only where an element's atoms differ by 0.05 e or more.", "A Bader charge is not an oxidation state: in a salt it's usually smaller, and in an alloy it also counts how the atoms share the space.", "Our own script averages the atoms' charges, and gives any maximum of the density on a bond between two like atoms of a non-metal or metalloid to those atoms.", "The values leave out spin–orbit coupling.", "The remaining notes are on the crystal's structure and ground state.", "The gap in r²SCAN is typically 20 to 30% too narrow, by our tests.", "With spin–orbit coupling a gap in r²SCAN is usually too narrow, so it needn't be nearer the real one than the gap without."], "caution": "The crystal's structure or ground state is in some doubt; see the notes after the results.", "values": {"mean_charges_e": {"Y": 2.23, "Bi": 1.87, "O": -1.26}, "charges_of_unlike_sites_e": {"Bi1": 1.88, "Bi2": 1.84, "Bi3": 1.89, "Bi4": 1.88, "Bi5": 1.9, "Bi6": 1.89, "Bi7": 1.87, "Bi8": 1.86, "Bi9": 1.86, "Bi10": 1.87, "Bi11": 1.86, "O1": -1.27, "O2": -1.2, "O3": -1.2, "O4": -1.24, "O5": -1.21, "O6": -1.2, "O7": -1.2, "O8": -1.2, "O9": -1.31, "O10": -1.27, "O11": -1.31, "O12": -1.28, "O13": -1.28, "O14": -1.27, "O15": -1.27, "O16": -1.28}, "mean_basin_volumes_Å3": {"Y": 14.0, "Bi": 21.1, "O": 14.7}}, "structure": {"cell": {"a": 7.856, "b": 7.679, "c": 11.31, "beta": 91.13}, "sites": [["Y", "1a", -0.0014, 0, -0.0043], ["Bi", "1a", 0.0303, 0, 0.5055], ["Bi", "1a", 0.5288, 0, 0.0175], ["Bi", "1a", 0.5477, 0, 0.5073], ["Bi", "1b", 0.0481, 0.5, 0.5064], ["Bi", "1b", 0.0587, 0.5, 0.0184], ["Bi", "1b", 0.5334, 0.5, 0.5184], ["Bi", "1b", 0.5373, 0.5, 0.0153], ["Bi", "2c", 0.2705, 0.2498, 0.26], ["Bi", "2c", 0.2916, 0.252, 0.7618], ["Bi", "2c", 0.7745, 0.2451, 0.2566], ["Bi", "2c", 0.7902, 0.2476, 0.7599], ["O", "1a", 0.7703, 0, 0.0922], ["O", "1a", 0.7851, 0, 0.3375], ["O", "1a", 0.7918, 0, 0.588], ["O", "1a", 0.7922, 0, 0.8369], ["O", "1b", 0.2723, 0.5, 0.1852], ["O", "1b", 0.2927, 0.5, 0.4349], ["O", "1b", 0.2898, 0.5, 0.6863], ["O", "1b", 0.2943, 0.5, 0.9343], ["O", "2c", 0, 0.2768, 0.8866], ["O", "2c", 0.0953, 0.2031, 0.6308], ["O", "2c", 0.1033, 0.2015, 0.117], ["O", "2c", 0.4882, 0.2039, 0.1438], ["O", "2c", 0.4937, 0.1999, 0.6388], ["O", "2c", 0.602, 0.2973, 0.3948], ["O", "2c", 0.5997, 0.2996, 0.8903], ["O", "2c", 0.9969, 0.3002, 0.3742]], "relaxed_in": "r²SCAN", "starting_structure": "a calculated one from the Materials Project"}, "ground_state": {"method": "r²SCAN", "program": "our DFT code", "energy_above_hull_meV_per_atom": 34, "magnetic_order": "none"}, "notes_on_the_results": {"notes": ["The remaining notes are on the crystal's structure and ground state.", "The ground state's band edges weren't searched for again with spin–orbit coupling, so its gap with that may be too wide."]}, "run_times": {"this_property": ["Our DFT code, r²SCAN single point with Bader charges (40 atoms, 60 k-points): 64 s on 16 vCPUs (AMD EPYC)."]}}